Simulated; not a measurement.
{"formula": "Ba2Cu3AgSb4", "space_group": "P-4m2", "property": "Bader charges", "method": {"name": "r²SCAN+rVV10, with Bader's analysis of the density", "program": "our DFT code", "known_error": "In our tests on over 100 crystals, our DFT code's and VASP's mean charges of an element differed by 0.01 e in the median, and by about 0.3 e at most, in perchlorates, where our DFT code's match a calculation with all the electrons."}, "notes": ["Sites are numbered by element in the order of the structure's list, and are given only where an element's atoms differ by 0.05 e or more.", "A Bader charge is not an oxidation state: in a salt it's usually smaller, and in an alloy it also counts how the atoms share the space.", "Our own script averages the atoms' charges, and gives any maximum of the density on a bond between two like atoms of a non-metal or metalloid to those atoms.", "Electrons between the atoms, as in an electride, count as an atom's unless the density has a maximum there.", "The values leave out spin–orbit coupling."], "structure": {"cell": {"a": 4.724, "c": 10.787}, "sites": [["Ba", "2g", 0, 0.5, 0.2445], ["Cu", "1a", 0, 0, 0], ["Cu", "2g", 0, 0.5, 0.6216], ["Ag", "1b", 0.5, 0.5, 0], ["Sb", "1c", 0.5, 0.5, 0.5], ["Sb", "1d", 0, 0, 0.5], ["Sb", "2g", 0, 0.5, 0.8648]], "relaxed_in": "r²SCAN+rVV10", "starting_structure": "a calculated one from the Alexandria database"}, "values": {"mean_charges_e": {"Ba": 1.27, "Cu": -0.1, "Ag": -0.22, "Sb": -0.51}, "charges_of_unlike_sites_e": {"Cu1": -0.01, "Cu2": -0.14, "Sb1": -0.36, "Sb2": -0.36, "Sb3": -0.66}, "mean_basin_volumes_Å3": {"Ba": 26.0, "Cu": 16.7, "Ag": 21.1, "Sb": 29.4}}, "ground_state": {"method": "r²SCAN+rVV10", "program": "our DFT code", "energy_above_hull_meV_per_atom": 12, "magnetic_order": "none"}, "run_times": {"this_property": ["Our DFT code, r²SCAN+rVV10 single point with Bader charges (10 atoms, 384 k-points): 55 s on 4 vCPUs (AMD EPYC)."]}}